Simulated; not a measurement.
{"formula": "Sc2TeS2", "space_group": "Immm", "property": "Bader charges", "method": {"name": "r²SCAN+rVV10, with Bader's analysis of the density", "program": "our DFT code", "known_error": "In our tests on over 100 crystals, our DFT code's and VASP's mean charges of an element differed by 0.01 e in the median, and by about 0.3 e at most, in perchlorates, where our DFT code's match a calculation with all the electrons."}, "notes": ["A Bader charge is not an oxidation state: in a salt it's usually smaller, and in an alloy it also counts how the atoms share the space.", "Our own script averages the atoms' charges, and gives any maximum of the density on a bond between two like atoms of a non-metal or metalloid to those atoms.", "The values leave out spin–orbit coupling.", "The remaining notes are on the crystal's structure and ground state.", "Without spin–orbit coupling, a narrow gap in r²SCAN+rVV10 of a compound of Sb, Te, Hg or Tl can be too wide as well as too narrow."], "values": {"mean_charges_e": {"Sc": 1.82, "Te": -1.1, "S": -1.27}, "mean_basin_volumes_Å3": {"Sc": 10.6, "Te": 44.8, "S": 29.1}}, "structure": {"cell": {"a": 3.9, "b": 5.079, "c": 12.531}, "sites": [["Sc", "4i", 0, 0, 0.1707], ["Te", "2b", 0, 0.5, 0.5], ["S", "4j", 0.5, 0, 0.3044]], "relaxed_in": "r²SCAN+rVV10", "starting_structure": "a calculated one, made by putting other elements into a structure from the Materials Project or the Crystallography Open Database and relaxing it with the learned potential PET-OMat"}, "ground_state": {"method": "r²SCAN+rVV10", "program": "our DFT code", "energy_above_hull_meV_per_atom": 25, "magnetic_order": "none"}, "run_times": {"this_property": ["Our DFT code, r²SCAN+rVV10 single point with Bader charges (5 atoms, 320 k-points): 11 s on 4 vCPUs (AMD EPYC)."]}}